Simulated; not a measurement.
{"formula": "CoIr3", "space_group": "C2/m", "property": "surface energy and work function", "of": {"face": "(1 1 1)", "termination": "CoIr3, with CoIr3 at 2.19 Å beneath it as cut"}, "method": {"name": "r²SCAN on a slab", "program": "dft", "known_error": "In our r²SCAN tests on four faces of Fe and Ni, work functions were 0.25 to 1.0 eV too low, and Fe's mean surface energy matched measurement; other magnets' are untested."}, "notes": ["The slab was started in the crystal's magnetic order, and no other was tried at the face.", "The surface stress is rough: in our test on one face of a metal, it went from 0.8 to 1.9 N/m with the mesh and the thickness.", "The moments are sizes, for each element's outermost atoms, however deep those lie. Each is within a sphere whose radius is about 0.4 of its atom's shortest bond, so a change in that bond at the face changes the value by that alone.", "The cut breaks 28.3 Ir–Ir (2.64 to 2.70 Å), 16.2 Co–Ir (2.66 to 2.68 Å) and 4.0 Co–Co (2.69 Å) bonds per nm², for the two new faces together.", "The slab is bare and stoichiometric. A learned potential (PET-OMat) chose its cut and starting positions, from which r²SCAN relaxed it. A reconstruction may have been missed, and no other thickness was tried.", "The values leave out spin–orbit coupling.", "The remaining notes are on the crystal's structure and ground state.", "r²SCAN puts the magnetic metals Cr, Fe and Co too low in energy beside many of their compounds, so one that has been made can seem unstable, most of all where that element is among its competing phases.", "r²SCAN can give a metal moments that are too large, or that the real one lacks, and can choose the wrong order."], "values": {"surface_energy_J_per_m2": 2.41, "work_function_eV": 5.37, "tensile_surface_stress_averaged_over_directions_N_per_m": 3.6, "outer_atoms_move_out_from_slab_middle_A": {"Ir": -0.05, "Co": -0.08}, "moment_within_spheres_of_topmost_atoms_μB": {"Co": 2.09}, "their_moment_within_spheres_in_the_crystal_μB": {"Co": 1.96}}, "structure": {"cell": {"a": 8.836, "b": 2.693, "c": 4.62, "beta": 100.29}, "sites": [["Co", "2a", 0, 0, 0], ["Ir", "2d", 0, 0.5, 0.5], ["Ir", "4i", 0.2507, 0, 0.7532]], "relaxed_in": "r²SCAN", "starting_structure": "a calculated one from the Alexandria database", "slab": {"atoms": 80, "thickness_A": 10.9, "surface_cell": {"a": 10.67, "b": 10.68, "gamma": 60.1}}}, "ground_state": {"method": "r²SCAN", "program": "dft", "energy_above_hull_meV_per_atom": 4, "magnetic_order": "antiferromagnetic"}, "run_times": {"this_property": ["The learned potential PET-OMat, first guess at the structure, which DFT may not use (16 atoms): 10 s on 4 vCPUs (AMD EPYC).", "The learned potential PET-OMat, screening and relaxations of candidate slabs, 3 runs (at most 96 atoms): from 24 s (1 face) to 2.2 min (13 faces) on 16 vCPUs, summing to 3.5 min.", "r²SCAN relaxation in a fixed cell, 4 runs (spin-polarised, cell with vacuum): from 81 s (32 atoms, 56 k-points, 4 steps) to 5.5 min (80 atoms, 16 k-points, 6 steps) on 16 vCPUs, summing to 12 min.", "r²SCAN single point, 7 runs (spin-polarised): from 53 s (16 atoms, 1,260 k-points) to 9.6 min (80 atoms, 36 k-points, cell with vacuum) on 16 vCPUs, summing to 26 min.", "Together these used 11 vCPU-hours.", "These runs were for 4 cuts of its faces together."]}}